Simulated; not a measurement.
{"formula": "ZnAlSbTe", "space_group": "R3m", "property": "Raman spectrum", "method": {"name": "harmonic modes at Γ, from force constants by displacements in r²SCAN+rVV10, and Born charges and Raman tensors by perturbation theory in r²SCAN, with Placzek's formula for a powder's areas at 532 nm and 300 K, off resonance", "program": "The DFT code, with our own scripts for the modes, their symmetries and their areas", "known_error": "In our tests on 40 insulators, half of 110 measured Raman lines were met within 1.4%, and nine in ten within 7%; the line of largest area was the one that is measured strongest in 8 of 10 crystals (whose spectra we took from memory), and no efficiency was set against a measured one."}, "notes": ["Strongest means of largest area. Widths aren't calculated, and a narrow line may stand taller.", "Only a few kinds of bond are examined in naming a mode's motion, so it may also stretch others.", "The values leave out spin–orbit coupling.", "The remaining notes are on the crystal's structure and ground state.", "The gap in r²SCAN+rVV10 is typically 20 to 30% too narrow, by our tests.", "With spin–orbit coupling a gap in r²SCAN+rVV10 is usually too narrow, so it needn't be nearer the real one than the gap without."], "caution": "Some of these results are doubtful; see the notes after them.", "structure": {"cell": {"a": 4.33, "c": 21.197}, "sites": [["Zn", "3a", 0, 0, 0], ["Al", "3a", 0, 0, 0.4969], ["Sb", "3a", 0, 0, 0.1229], ["Te", "3a", 0, 0, 0.6225]], "relaxed_in": "r²SCAN+rVV10", "starting_structure": "a calculated one from the Alexandria database"}, "values": {"lines_allowed_by_symmetry": 6, "strongest_line_cm-1": 325, "strongest_line_percent_of_area": 33, "strongest_line_efficiency_1e-9_per_cm_per_sr": 410, "total_efficiency_1e-9_per_cm_per_sr": 1300, "lines": [{"frequency_cm-1": 46, "symmetry": "E", "area_percent_of_strongest": null, "kinetic_energy_and_motion": "Sb 46%, Te 26%, Zn 18%"}, {"frequency_cm-1": 143, "symmetry": "A1", "area_percent_of_strongest": 84, "kinetic_energy_and_motion": "Te 57%, Sb 31%"}, {"frequency_cm-1": 165, "symmetry": "E", "area_percent_of_strongest": 24, "kinetic_energy_and_motion": "Zn 63%, Te 37%"}, {"frequency_cm-1": 197, "symmetry": "A1", "area_percent_of_strongest": 53, "kinetic_energy_and_motion": "Zn 69%, Sb 31%; stretches Zn–Sb"}, {"frequency_cm-1": 312, "symmetry": "A1", "area_percent_of_strongest": 47, "kinetic_energy_and_motion": "Al 91%"}, {"frequency_cm-1": 325, "symmetry": "E", "area_percent_of_strongest": 100, "kinetic_energy_and_motion": "Al 82%, Sb 18%; stretches Al–Sb"}], "optical_modes_by_where_symmetry_allows_them": {"Raman and infrared": "3A1 + 3E"}, "mean_electronic_permittivity": 9.02}, "ground_state": {"method": "r²SCAN+rVV10", "program": "dft", "energy_above_hull_meV_per_atom": 9, "magnetic_order": "none"}, "notes_on_the_results": {"notes": ["Its lines under 50 cm⁻¹ aren't counted among the strongest, in the shares or in the efficiencies. They lie close to the laser's own line, and their areas go nearly as the inverse square of an unsure frequency. As calculated, and in percent of the strongest line above 50 cm⁻¹, the area is 18 at 46 cm⁻¹.", "The line at 143 cm⁻¹ is 84% as strong as the strongest, so a small error could make them change places.", "With a least direct gap of only 1.63 eV in r²SCAN+rVV10, the Raman strengths are rough, and in our test a gap of 1.2 eV gave ZnO the wrong strongest line. They grow fast as a gap narrows, so any error in the gap shows in them, and a laser of 2.33 eV that is near the real gap, or above it, gives other strengths, by resonance.", "Polar modes are given at their transverse frequencies, with only the Raman area that is scattered within about 15 cm⁻¹ of those. Their longitudinal and oblique waves scatter at other frequencies, up to 338 cm⁻¹, and are left out of the lines, the total and the shares.", "A separate calculation of its harmonic spectrum, by frozen waves, found no imaginary mode at its own wavevectors."]}, "run_times": {"this_property": ["r²SCAN+rVV10 finite-difference Γ-point phonons with their ground state (4 atoms, 196 k-points): 25 s on 4 vCPUs (AMD EPYC).", "r²SCAN DFPT permittivity and Born charges with their ground state (4 atoms, 196 k-points, further k-points of its own for the field's response): 53 s on 4 vCPUs (AMD EPYC 9R45).", "r²SCAN DFPT Raman tensors and χ⁽²⁾ with their ground state (4 atoms, 6×6×6 k-mesh, 11×11×11 k-mesh for the density and further k-points of its own for the field's response): 2.0 min on 16 vCPUs (AMD EPYC).", "Together these used 38 vCPU-minutes."]}}